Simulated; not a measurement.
{"formula": "HgCl", "space_group": "I4/mmm", "property": "an error bar on a formation energy", "method": {"name": "BEEF-vdW's ensemble, starting from the crystal as relaxed in r²SCAN+rVV10", "program": "VASP 6.6.1", "settings": {"compare": "elements"}, "run_in": "BEEF-vdW", "as_run": ["Energies in BEEF-vdW, by VASP. Each spread is one standard deviation over its ensemble of functionals, with the structures and densities held.", "The crystal was relaxed again in BEEF-vdW, and its volume grew by 24.4%."], "by_quantity": ["formation energy: BEEF-vdW, with its ensemble's spread"], "in_general": "The crystal, its elements and competing phases are relaxed in BEEF-vdW, a trained functional with an ensemble of variants (Wellendorff et al., 2012). Of our 124 nonmagnetic compounds, 65% had a measured enthalpy within one spread. BEEF-vdW's formation enthalpies were 0.18 eV per atom too shallow for insulators, 0.12 for carbides, nitrides and borides, and about right for intermetallics. The spread misses errors that all variants share, as in NiO. VASP gives the energies, their parts, forces and stresses, and ASE makes the ensemble's members from the parts. Our own scripts step the structures to their minima, take differences between phases, and work out the members' spread and shares."}, "notes": ["Energies in BEEF-vdW, by VASP. Each spread is one standard deviation over its ensemble of functionals, with the structures and densities held.", "It wasn't set against any competing phase."], "caution": "Some of these results are doubtful; see the notes after them.", "values": {"formation_energy_in_BEEF-vdW_in_eV_per_atom": "-0.577 (relaxed again to an a axis 11% longer than its ground state's)", "spread_of_the_formation_energy_over_BEEF-vdW's_ensemble_in_eV_per_atom": "0.104 (relaxed again to an a axis 11% longer than its ground state's)"}, "structure": {"cell": {"a": 4.411, "c": 11.014}, "sites": [["Hg", "4e", 0, 0, 0.1161], ["Cl", "4e", 0, 0, 0.3389]], "relaxed_in": "r²SCAN+rVV10", "starting_structure": "a measured one from the Crystallography Open Database"}, "notes_on_the_results": {"notes": ["The crystal was relaxed again in BEEF-vdW, and its volume grew by 24.4%.", "Formation energy: −0.577 eV per atom, with a spread of 0.104, from fcc Hg (space group Fm-3m, not its usual form; BEEF-vdW hardly binds mercury, so this is a much expanded insulator, and not the metal) and Cl₂ molecules.", "In BEEF-vdW the crystal relaxed again to an a axis 11% longer than its ground state's. So a difference from a value for the ground state's structure may be partly the structure's."], "on_the_method": {"uncertainty_of_the_calculation": {"formation energy": "0.1 eV per atom"}}}, "run_times": {"this_calculation": ["VASP, BEEF-vdW single point (4 atoms, 75 k-points, light settings): 19 s on 16 vCPUs (AMD EPYC).", "The learned potential PET-OMat, finite-difference Hessian to precondition DFT's relaxation, 3 runs (4 atoms): 10 to 13 s each on 4 vCPUs (AMD EPYC), summing to 36 s.", "VASP, BEEF-vdW relaxation, 3 runs (4 atoms): from 53 s (32 k-points, 3 steps) to 2.1 min (75 k-points, 7 steps) on 16 vCPUs, summing to 4.2 min.", "VASP, BEEF-vdW single point with its error ensemble, 3 runs: from 13 s (1 atom, 7×7×7 k-mesh) to 2.6 min (2 atoms, 1 k-point) on 16 vCPUs, summing to 3.5 min.", "Together these used 2.2 vCPU-hours."]}}